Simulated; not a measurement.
{"step": "cyclo[CH2CH2CH2CHCH]* → cyclo[CH2CH2CHCHCH]* + H*", "face": "NiSi₂(111)", "about": "Part of a network of reactions for the thermal atomic layer deposition of NiSi2 on itself. The slab was cut from the crystal at rev-vdW-DF2's lattice (a = 5.437 Å), and is 10.9 Å thick, with its lowest 50% of atoms held and Si outermost. In rev-vdW-DF2 it had the lowest surface energy of 18 endings of 9 low-index faces that aren't polar, each in its smallest cell, at chemical potentials midway between those of the film's equilibria with its two neighbouring solids. In rev-vdW-DF2's tests of this slab with Cl, CO and an adatom, a finer k-mesh than the energies' moved an energy of adsorption by up to 0.02 eV (2.5%), a wider cell (where the site was the same) by 0.009 eV (1.1%), and more held layers by 0.01 eV (1.2%), where the percentages are of those energies' mean size.", "method": "Plane-wave PAW DFT in our DFT code. rev-vdW-DF2 made the structures and vibrations, from starts that learned potentials proposed, and r²SCAN+rVV10, optB88-vdW and RPBE are single points on those structures. optB88-vdW is close kin to rev-vdW-DF2, so their agreement shows little, and RPBE has no dispersion, so it binds large fragments too weakly. A star marks what is adsorbed. Each fragment is alone in its cell on a clean face, where a film that grows is crowded and rough. Energies are electronic, with no zero-point energy unless they say so. The slab is Ni36Si72, with its lowest 54 atoms held, in a cell of 1.15 nm² by 27.5 Å, with a dipole correction. Its k-mesh is 2×2 shifted for structures and 3×3 shifted for energies, which are extrapolated from a Gaussian smearing of 0.2 eV. Each energy had a search for lower electronic states. rev-vdW-DF2's also tested for a magnet, and the other methods have spin only where it found one. Wavenumbers are with the slab held still, so by the reduced mass the stretch of a bond to one of its atoms is too low, by up to about half where that atom is much the lighter. Reactants and products are each at their lowest found, and apart, from runs that aren't among those timed here. Free molecules and solids were relaxed in rev-vdW-DF2 too, in cells and meshes of their own, and each method has one cutoff for them and the slab. Atoms count as bonded within 1.22 times the sum of their covalent radii plus 0.1 Å, and hollows of different stacking aren't told apart.", "search": "The learned potential PET-MAD began 18 scans and 40 guesses with the bonds half made, and refined the lowest, which it also tried at 24 other places. Another learned potential climbed from 32 copies of the lowest tops. DFT tried 2 of the lowest paths, and a lower one may exist. Moves between sites and conformers are taken to be faster than the step. One calculator jumped between all these structures, which is the likely cause of any warning on its trajectory's energy.", "known_errors": ["Against 15 barriers of small molecules on Ru, Rh, Ir and NiAl, derived from measurements (three are those of functionals that match molecular beams, one of them RPBE), the mean absolute error was 0.41 eV (46% of the mean size) in rev-vdW-DF2, 0.50 (55%) in r²SCAN+rVV10, 0.35 (39%) in optB88-vdW and 0.16 (18%) in RPBE. On average rev-vdW-DF2 put the 7 from the gas 0.56 eV (77%) too low, the 5 splittings on the surface 0.29 eV (31%) too low and the 3 recombinations 0.28 eV (22%) too high. In rev-vdW-DF2, 29 differences between them of over 0.2 eV (0.87 on average) were 58% off, and 86% had the right sign. So rev-vdW-DF2 missed our pass mark (0.2 eV and 25%, with differences under 50% off and 85% right in sign). RPBE met it. Trends between faces are barely tested. No measured case had a halogen, a precursor or a large ligand, or was on Mo or a silicide.", "A random 162 steps were searched again on PET-MAD alone, about three times as hard and from another seed. In rev-vdW-DF2 its top was over 0.1 eV lower (about 14% of a typical barrier) in 24, and that much higher in 11. Only 10 of the lower ones were converged saddles that lead to the products, and those were at most 0.5 eV lower.", "As a test of the program alone, VASP made r²SCAN+rVV10 single points on the same structures for 1099 steps of smaller fragments without spin. Its barriers differed from our DFT code's by a mean 0.004 eV (0.6% of their mean size), and by at most 0.03."], "outcome": "The top is a saddle that was converged on DFT's forces, with a negative curvature along its mode. DFT relaxations from its two sides gave the structures before and after it. Those could stop at 0.05 eV/Å, so either may be a shelf and no true minimum.", "top_above_the_reactants_eV": {"rev-vdW-DF2": 1.02, "r²SCAN+rVV10": 1.03, "optB88-vdW": 1.06, "RPBE": 1.06, "range": "0.04 eV, 4% of their mean size (0.04 eV without RPBE)"}, "top_above_the_free_molecule_eV": {"rev-vdW-DF2": -0.21, "r²SCAN+rVV10": -0.36, "optB88-vdW": -0.22, "RPBE": 0.78, "range": "1.14 eV, 290% of their mean size (0.15 eV without RPBE)", "signs": "differ, but only by RPBE's"}, "reaction_energy_eV": {"rev-vdW-DF2": 0.21, "r²SCAN+rVV10": 0.15, "optB88-vdW": 0.19, "RPBE": 0.33, "range": "0.18 eV, 82% of their mean size (0.06 eV without RPBE)", "signs": "agree"}, "rates": {"about": "By transition-state theory, at kT/h over the highest in free energy of the top and the two sides, with no tunnelling, diffusion or count of equivalent paths. Where two fragments meet, a constant is per site, and is to be multiplied by both coverages. The adsorbate's atoms vibrate harmonically on a rigid slab, with imaginary modes and those under 50 cm⁻¹ raised to that, which understates the entropy of what is loosely bound.", "°C": [200, 300, 400], "forward": {"rev-vdW-DF2_zero_point_change_to_the_top_eV": -0.19, "rev-vdW-DF2_prefactor_over_the_top_at_300_°C_per_s": "1.9e+13", "log10_rate_constant_per_s": {"rev-vdW-DF2": [4.4, 6.0, 7.2], "r²SCAN+rVV10": [4.2, 5.9, 7.1], "optB88-vdW": [3.9, 5.6, 6.9], "RPBE": [3.9, 5.7, 6.9], "range": [0.5, 0.4, 0.3], "range_without_RPBE": [0.5, 0.4, 0.3]}}, "backward": {"rev-vdW-DF2_zero_point_change_to_the_top_eV": -0.06, "rev-vdW-DF2_prefactor_over_the_top_at_300_°C_per_s": "3.6e+13", "log10_rate_constant_per_s": {"rev-vdW-DF2": [5.6, 7.0, 8.1], "r²SCAN+rVV10": [4.8, 6.4, 7.5], "optB88-vdW": [5.0, 6.5, 7.6], "RPBE": [6.4, 7.7, 8.6], "range": [1.6, 1.3, 1.1], "range_without_RPBE": [0.8, 0.6, 0.6]}}, "from_the_gas": {"about": "Of an ideal gas that is trapped at every collision, and then either leaves or takes this step, on 15 sites a nm².", "collisions_per_site_and_s_at_10_Pa": [9800.0, 8900.0, 8200.0], "log10_chance_per_collision": {"rev-vdW-DF2": [-1.6, -2.1, -2.4], "r²SCAN+rVV10": [-0.3, -0.9, -1.3], "optB88-vdW": [-1.5, -2.0, -2.4], "RPBE": [-12.2, -10.8, -9.8], "range": [11.9, 9.9, 8.5], "range_without_RPBE": [1.3, 1.2, 1.1]}}}, "in_rev-vdW-DF2": {"apart": {"cyclo[CH2CH2CH2CHCH]*": "C to 1 Si (×2)", "cyclo[CH2CH2CHCHCH]*": "C to 1 Si (×3)", "H*": "H to 1 Si"}, "along_the_path": {"before": {"eV_against_the_top_on_the_structures_mesh": -0.28, "parting_C5–H7_Å": 1.11, "bonded": "no bond to the slab"}, "top": {"eV_against_the_top_on_the_structures_mesh": 0.0, "parting_C5–H7_Å": 1.37, "bonded": "C to 1 Si; H to 1 Si"}, "after": {"eV_against_the_top_on_the_structures_mesh": -0.59, "parting_C5–H7_Å": 2.79, "bonded": "C to 1 Si; H to 1 Si"}}, "at_the_top": {"bonds_to_the_slab_Å": {"C1–Si(s)": [2.02], "H7–Si(s)": [1.76]}, "own_bonds_Å": {"C1–C3": 1.46, "C3–C5": 1.4, "C5–H7": 1.37, "C5–C8": 1.53, "C1–C11": 1.54, "C8–C11": 1.55}, "bader_charge_e": -0.51, "bader_charges_e": {"C1": -0.49, "C3": -0.04, "C5": -0.05, "C8": 0.04, "C11": 0.04}, "work_function_eV": {"clean": 4.74, "with_it": 4.08}, "largest_move_of_a_slab_atom_Å": 0.07, "wavenumbers_cm-1": "779i 77 96 130 158 210 256 394 489 642 682 769 773 841 873 895 921 970 993 1028 1040 1065 1142 1192 1210 1247 1257 1273 1329 1415 1436 1463 2921 2937 2950 2967 2984 3032 3094", "structure_Å": "C1 0.00 0.00 2.06; H2 -0.84 -0.68 2.30; C3 -0.20 1.39 2.46; H4 -1.16 1.89 2.41; C5 1.01 2.02 2.77; H6 1.01 2.94 3.37; H7 1.45 2.64 1.62; C8 2.07 0.94 3.02; H9 2.40 0.96 4.07; H10 2.97 1.10 2.40; C11 1.36 -0.40 2.66; H12 1.97 -1.02 1.99; H13 1.19 -1.00 3.57; Si(s) -0.01 -0.12 0.04; Si(s) 1.91 3.17 0.01"}}, "notes": ["No barrier was sought between the gas and its adsorbed state."], "run_times": ["a search for a fragment's poses with the learned potential PET-MAD (121 atoms): 885 s on 16 vCPUs (AMD EPYC).", "a search for a step's saddles with the learned potential PET-MAD (121 atoms): 2,111 s on 16 vCPUs (AMD EPYC).", "rev-vdW-DF2 search for a saddle and its ends in our DFT code, with the learned potential PET-MAD choosing the steps (121 atoms): 1,023 s on 16 vCPUs (AMD EPYC).", "rev-vdW-DF2 relaxation of a slab in our DFT code (108 atoms): 33 s on 16 vCPUs (AMD EPYC).", "rev-vdW-DF2 single point on a slab in our DFT code, with a search for lower electronic states, 3 runs (108 to 121 atoms): 26 to 305 s each on 16 vCPUs (AMD EPYC).", "r²SCAN+rVV10 single point on a slab in our DFT code, with a search for lower electronic states, 2 runs (108 to 121 atoms): 128 to 179 s each on 16 vCPUs (AMD EPYC).", "optB88-vdW single point on a slab in our DFT code, with a search for lower electronic states, 2 runs (108 to 121 atoms): 47 to 64 s each on 16 vCPUs (AMD EPYC).", "RPBE single point on a slab in our DFT code, with a search for lower electronic states, 2 runs (108 to 121 atoms): 44 to 45 s each on 16 vCPUs (AMD EPYC).", "searches for saddles and their ends with a learned potential, and not DFT (121 atoms): 19 s on one shared H100.", "rev-vdW-DF2 force constants of an adsorbate by finite differences in our DFT code, 3 runs (121 atoms): 416 to 482 s each on 16 vCPUs (AMD EPYC)."]}